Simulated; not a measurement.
{"formula": "Zn4TeSe3", "space_group": "R3m", "property": "infrared spectrum", "method": {"name": "r²SCAN+rVV10, from the harmonic vibrations at Γ and the Born charges, with the response to a field in r²SCAN", "program": "dft", "known_error": "In our tests of r²SCAN on 200 measured infrared and Raman lines of 41 crystals, half of the frequencies were within 1.6% and nine in ten within 7%, soft ones worst, but no intensity was compared with a measurement."}, "notes": ["By symmetry, the optical modes are 7A1 + 7E, seen in both Raman and infrared spectra.", "The lines are at their harmonic, transverse frequencies. Stability away from Γ wasn't calculated. Only some are described one by one, mostly the strongest. Intensities are areas, averaged over directions and for a mole of the formula as it's written. A relative one has the largest as 100. Brackets give the direction of the field that is absorbed. Only the main shares of the kinetic energy are given. A line with no motion named may still stretch bonds.", "The values leave out spin–orbit coupling.", "The remaining notes are on the crystal's structure and ground state.", "Without spin–orbit coupling, a narrow gap in r²SCAN+rVV10 of a compound of Sb, Te, Hg or Tl can be too wide as well as too narrow.", "With spin–orbit coupling a gap in r²SCAN+rVV10 is usually too narrow, so it needn't be nearer the real one than the gap without."], "structure": {"cell": {"a": 4.069, "c": 39.845}, "sites": [["Zn", "3a", 0, 0, 0], ["Zn", "3a", 0, 0, 0.2418], ["Zn", "3a", 0, 0, 0.4942], ["Zn", "3a", 0, 0, 0.7469], ["Te", "3a", 0, 0, 0.3076], ["Se", "3a", 0, 0, 0.061], ["Se", "3a", 0, 0, 0.5556], ["Se", "3a", 0, 0, 0.8083]], "relaxed_in": "r²SCAN+rVV10", "starting_structure": "a calculated one from the Alexandria database"}, "values": {"infrared_active_lines": 14, "strongest_line_cm-1": 196, "its_intensity_km_per_mol": 534, "total_intensity_km_per_mol": 1318, "highest_polar_longitudinal_frequency_cm-1": 246, "lines": [{"frequency_cm-1": 38, "symmetry": "E (⊥ c)", "relative_intensity": 0, "raman_active": true, "kinetic_energy": "Zn 41%, Te 38%, Se 20%"}, {"frequency_cm-1": 192, "symmetry": "A1 (∥ c)", "relative_intensity": 31, "raman_active": true, "kinetic_energy": "Zn 62%, Te 29%", "motion": "stretches Zn–Te"}, {"frequency_cm-1": 196, "symmetry": "E (⊥ c)", "relative_intensity": 100, "raman_active": true, "kinetic_energy": "Zn 52%, Se 48%", "motion": "stretches Zn–Se"}, {"frequency_cm-1": 197, "symmetry": "E (⊥ c)", "relative_intensity": 25, "raman_active": true, "kinetic_energy": "Zn 52%, Se 47%", "motion": "stretches Zn–Se"}, {"frequency_cm-1": 199, "symmetry": "E (⊥ c)", "relative_intensity": 6, "raman_active": true, "kinetic_energy": "Se 52%, Zn 48%", "motion": "stretches Zn–Se"}, {"frequency_cm-1": 202, "symmetry": "E (⊥ c)", "relative_intensity": 34, "raman_active": true, "kinetic_energy": "Zn 64%, Te 34%", "motion": "stretches Zn–Te"}, {"frequency_cm-1": 212, "symmetry": "A1 (∥ c)", "relative_intensity": 50, "raman_active": true, "kinetic_energy": "Zn 54%, Se 45%", "motion": "stretches Zn–Se"}, {"frequency_cm-1": 239, "symmetry": "A1 (∥ c)", "relative_intensity": 0, "raman_active": true, "kinetic_energy": "Zn 53%, Se 45%", "motion": "stretches Zn–Se"}], "all_absorbing_lines_cm-1": [38, 43, 52, 104, 111, 166, 192, 196, 197, 199, 202, 212, 229, 239], "their_relative_intensities": [0, 0, 0, 0, 0, 0, 31, 100, 25, 6, 34, 50, 1, 0]}, "ground_state": {"method": "r²SCAN+rVV10", "program": "dft", "energy_above_hull_meV_per_atom": 23, "magnetic_order": "none"}, "notes_on_the_results": {"notes": ["The Born charges, as means over directions and each element's atoms, are 2.04 for Zn, −1.75 for Te and −2.13 for Se."]}, "run_times": {"this_property": ["r²SCAN+rVV10 finite-difference Γ-point phonons with their ground state (8 atoms, 128 k-points): 3.1 min on 16 vCPUs (AMD EPYC).", "r²SCAN DFPT permittivity and Born charges with their ground state (8 atoms, 128 k-points, 400-point k-mesh for the field's response in a reduced basis): 4.9 min on 16 vCPUs (AMD EPYC).", "Together these used 2.1 vCPU-hours."]}}